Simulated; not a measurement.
{"formula": "Cu2WO5", "space_group": "C2/m", "property": "Bader charges", "method": {"name": "r²SCAN, with Bader's analysis of the density", "program": "our DFT code", "known_error": "In our tests on over 100 crystals, our DFT code's and VASP's mean charges of an element differed by 0.01 e in the median, and by about 0.3 e at most, in perchlorates, where our DFT code's match a calculation with all the electrons."}, "notes": ["A Bader charge is not an oxidation state: in a salt it's usually smaller, and in an alloy it also counts how the atoms share the space.", "Our own script averages the atoms' charges, and gives any maximum of the density on a bond between two like atoms of a non-metal or metalloid to those atoms.", "The values leave out spin–orbit coupling.", "The remaining notes are on the crystal's structure and ground state.", "r²SCAN can choose the wrong magnetic order, or give one to a crystal that really has none."], "caution": "The crystal's structure or ground state is in some doubt; see the notes after the results.", "values": {"mean_charges_e": {"Cu": 1.25, "W": 2.93, "O": -1.09}, "mean_basin_volumes_Å3": {"Cu": 9.9, "W": 11.5, "O": 14.9}}, "structure": {"cell": {"a": 9.528, "b": 6.509, "c": 8.098, "beta": 121.19}, "sites": [["Cu", "4e", 0.25, 0.25, 0], ["Cu", "4i", 0.0577, 0, 0.198], ["W", "4i", 0.4089, 0, 0.6898], ["O", "4i", 0.1545, 0, 0.034], ["O", "4i", 0.2571, 0, 0.4403], ["O", "4i", 0.3198, 0, 0.8324], ["O", "8j", 0.0364, 0.275, 0.7511]], "relaxed_in": "r²SCAN", "starting_structure": "a calculated one from the Open Quantum Materials Database"}, "ground_state": {"method": "r²SCAN", "program": "our DFT code", "energy_above_hull_meV_per_atom": 69, "magnetic_order": "antiferromagnetic"}, "notes_on_the_results": {"notes": ["The remaining notes are on the crystal's structure and ground state.", "In its magnetic order, a distortion shifts atoms by up to 0.02 Å, which is averaged out in the structure that is given.", "Without a U, the gap in r²SCAN of a compound with moments on an open d shell can be several times too narrow."]}, "run_times": {"this_property": ["Our DFT code, r²SCAN single point with Bader charges (32 atoms, 96 k-points, spin-polarised): 98 s on 16 vCPUs (Intel Xeon)."]}}